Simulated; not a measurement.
{"material": "ZrO2 with In on 6.25% of the cation sites and compensating vacancies on 1.56% of the O sites, as a (111) film at -2% biaxial strain", "wanted": "its permittivity, stiffness and piezoelectric constants", "series": ["ZrO2 with 2 X on cation sites and 1 anion vacancy, in a cell of 32 formula units, as a (111) film at -2% strain: the element X changes", "Fluorite oxides with 2 In on cation sites and 1 anion vacancy, in a cell of 32 formula units, as a (111) film at -2% strain: the host changes", "ZrO2 with 2 In on cation sites and 1 anion vacancy, in a cell of 32 formula units, as a (111) film: the strain changes"], "method": "Plane-wave PAW DFT in our DFT code, at 0 K, in a neutral periodic cell of 32 formula units, Zr30In2O63, with a smooth cutoff centred at 570 eV (510 in HSE06). Structures were searched with the learned potential PET-MAD, and relaxed on the forces of r²SCAN+rVV10. The cations are in one fixed quasi-random arrangement. Vacancies and guest anions are on the lowest sites that a search of each stress-free phase found. The search for the tetragonal phase leans against forms in which Hf and Zr lose their eighth bond, so such a form can lie lower. The film is a bulk cell with no surfaces, whose plane is held at this strain from the same composition's stress-free polar phase (positive is tensile). It can stretch and shear out of that plane. The other phases are clamped to that plane, each in the lowest of the orientations that fit it best. One that wasn't found may last in an orientation that fits less well. Values in r²SCAN, PBEsol and LDA are each relaxed again in that functional, on its own lattice. Gaps are between the last filled and the first empty level on four k-points that include Γ, after a search for lower electronic states, and HSE06's are on the r²SCAN+rVV10 structures. Optical permittivities and Born charges are by perturbation theory, on k-points that our DFT code refines. The ions' harmonic response, the stiffness and the Berry phases are by finite differences on the k-point (¼, ¼, ¼).", "definitions": "Permittivities are relative and at fixed strain, stiffnesses are at fixed field, and piezoelectric constants are the proper ones. All are those of one domain, with no part from moving walls, hopping defects or a change of phase. Axes 1, 2 and 3 are x, y and z, which lie along or near each cell's a, b and c. In the polar phase a is the long axis, and c points along the polarisation as counted from the fluorite structure. The tetragonal phase has a cell like the fluorite's, and its fourfold axis is that of its largest shift, which is usually a. d33f is along the normal of the film, with the plane across it clamped. A mean is a third of the trace. Stiffnesses are the slopes of the stress in the strained state, and C13 is that of σ3. The effective polar frequency is that at which one vibration with all the Born charges' strength would give the ions' part of the permittivity. The shifts are means along axis 3, for a field or a strain along it, and linearity is tested only there. Coordinations are Hoppe's effective ones.", "known_errors": ["Mean errors of r²SCAN+rVV10 against measurements at room temperature, with marks that were set beforehand: monoclinic and polar fluorites' static permittivity, 17% on 4 values (mark 25%); bulk yttria-stabilised zirconia's static permittivity, 21% on 4 values (mark 20%) and 44% on 1 change with doping, which misses; doped tetragonal and cubic films' static permittivity, 41% on 6 values (mark 25%), which misses; yttria-stabilised zirconia's optical permittivity, 9% on 1 value (mark 10%).", "For HfO2 and its alloys alone, the sizes were off by these amounts: static permittivity −31 to +145% (8 values).", "For ZrO2 and its alloys alone, the sizes were off by these amounts: static permittivity −11 to +27% (6 values); optical permittivity +9% (1 value).", "Laboratories differ by up to about half on these permittivities. Stiffnesses, piezoelectric constants, strained films and uncompensated vacancies weren't checked against measurements.", "Against denser k-meshes, in one or two doped cells, the semilocal permittivities, stiffnesses and e33 moved by 0.2% at most, and the shears' e by under 2%, but the one k-point splits tetragonal HfO2's two equal principal values by up to 6%.", "In 16 polar cells VASP, along our DFT code's patterns of shifts, differed on average by 2.9% in the ions' part of ε33, 3.7% in e33 and 0.6% in C33.", "In 3 doped hafnias, the standard deviation between two or three quasi-random arrangements was 0 to 2% in the monoclinic phase's mean static permittivity, 1 to 5% in the polar one's, 18 to 39% in the tetragonal one's and 7 to 43% in e33.", "In 5 doped zirconias, the standard deviation between two or three quasi-random arrangements was 0 to 1% in the monoclinic phase's mean static permittivity, 1 to 10% in the polar one's, 2 to 7% in the tetragonal one's and 3 to 32% in e33."], "doubts": ["Some of these results are doubtful; see the notes after them."], "phases": {"polar orthorhombic (Pca2₁)": {"mean_static_permittivity": {"r²SCAN+rVV10": 23.9, "r²SCAN": 24.6, "PBEsol": 25.2, "LDA": 23.9}, "static_permittivity_normal_to_the_film": {"r²SCAN+rVV10": 25.0, "r²SCAN": 25.8, "PBEsol": 26.4, "LDA": 24.8}, "static_permittivity_11_22_33": {"r²SCAN+rVV10": [19.9, 24.3, 27.5], "r²SCAN": [20.4, 25.2, 28.3], "PBEsol": [21.1, 26.2, 28.4], "LDA": [19.9, 24.5, 27.1]}, "mean_optical_permittivity": {"r²SCAN+rVV10": 5.0, "r²SCAN": 4.98, "PBEsol": 5.46, "LDA": 5.44}, "e33_C_per_m2": {"r²SCAN+rVV10": -1.9, "r²SCAN": -1.65, "PBEsol": -1.8, "LDA": -2.12}, "e31_C_per_m2": {"r²SCAN+rVV10": -1.1, "r²SCAN": -1.28, "PBEsol": -1.03, "LDA": -0.73}, "e32_C_per_m2": {"r²SCAN+rVV10": -1.81, "r²SCAN": -1.77, "PBEsol": -1.7, "LDA": -1.71}, "e15_C_per_m2": {"r²SCAN+rVV10": -0.06, "r²SCAN": -0.09, "PBEsol": -0.06, "LDA": 0.01}, "e24_C_per_m2": {"r²SCAN+rVV10": 0.76, "r²SCAN": 0.78, "PBEsol": 0.8, "LDA": 0.82}, "d33f_pm_per_V": {"r²SCAN+rVV10": -3.72, "r²SCAN": -4.1, "PBEsol": -3.67, "LDA": -3.27}, "C11_C22_C33_GPa": {"r²SCAN+rVV10": [400, 391, 383], "r²SCAN": [382, 391, 390], "PBEsol": [384, 377, 370], "LDA": [416, 395, 379]}, "C23_C13_C12_GPa": {"r²SCAN+rVV10": [137, 133, 171], "r²SCAN": [137, 126, 161], "PBEsol": [135, 133, 167], "LDA": [143, 149, 187]}, "C44_C55_C66_GPa": {"r²SCAN+rVV10": [83, 86, 117], "r²SCAN": [81, 81, 111], "PBEsol": [77, 80, 110], "LDA": [81, 88, 118]}, "gap_eV": {"r²SCAN+rVV10": 3.85, "r²SCAN": 3.91, "PBEsol": 3.43, "LDA": 3.42, "HSE06": 4.97}, "lattice_constants_A": {"r²SCAN+rVV10": [5.23, 5.035, 5.069], "r²SCAN": [5.246, 5.047, 5.084], "PBEsol": [5.219, 5.026, 5.06], "LDA": [5.175, 4.991, 5.02]}, "what_explains_them_in_r²SCAN+rVV10": {"angles_deg": [88.4, 88.5, 88.5], "volume_per_cation_site_A3": 33.34, "density_g_per_cm3": 6.186, "by_element": {"In": {"coordination": 6.3, "bond_A": 2.175, "bader_charge_e": 2.01, "mean_born_charge_e": 3.66, "shift_against_O_pm_per_MV_per_cm": 0.99, "shift_against_O_pm_per_percent_of_strain": -1.32}, "Zr": {"coordination": 6.7, "bond_A": 2.131, "bader_charge_e": 2.68, "mean_born_charge_e": 5.34, "shift_against_O_pm_per_MV_per_cm": 0.94, "shift_against_O_pm_per_percent_of_strain": -1.32}, "O": {"coordination": 3.4, "bond_A": 2.132, "bader_charge_e": -1.34, "mean_born_charge_e": -2.66}}, "mean_stress_in_the_plane_GPa": -7.6, "anions'_mean_polar_shift_A": 0.276, "vacancies'_and_guest_anions'_sites": [{"what": "anion vacancy", "bonded_sites": ["In", "Zr", "Zr"], "nearest_dopant_A": 2.1}], "effective_polar_frequency_per_cm": 312, "ions'_part_of_the_permittivity_33": {"linear": 22.6, "between fields of ±1 MV/cm": 22.6}, "with_the_ions_clamped": {"e33_C_per_m2": 0.62, "C33_GPa": 443}, "ions'_part_of_e33_C_per_m2": {"linear": -2.51, "between strains of ±0.5%": -2.52}}}, "tetragonal (P4₂/nmc)": {"orientation": "It has its fourfold axis at about 55° to the film's normal.", "mean_static_permittivity": {"r²SCAN+rVV10": 42.2, "r²SCAN": 37.3, "PBEsol": 42.7, "LDA": 38.7}, "static_permittivity_normal_to_the_film": {"r²SCAN+rVV10": 55.4, "r²SCAN": 42.6, "PBEsol": 54.0, "LDA": 49.4}, "static_permittivity's_principal_values": {"r²SCAN+rVV10": [19.1, 37.5, 70.0], "r²SCAN": [18.9, 40.2, 52.8], "PBEsol": [20.4, 40.4, 67.2], "LDA": [21.1, 35.4, 59.8]}, "mean_optical_permittivity": {"r²SCAN+rVV10": 5.03, "r²SCAN": 4.98, "PBEsol": 5.49, "LDA": 5.53}, "gap_eV": {"r²SCAN+rVV10": 4.18, "r²SCAN": 4.18, "PBEsol": 3.62, "LDA": 3.63, "HSE06": 5.27}, "lattice_constants_A": {"r²SCAN+rVV10": [5.204, 5.079, 5.084], "r²SCAN": [5.243, 5.097, 5.103], "PBEsol": [5.192, 5.07, 5.074], "LDA": [5.112, 5.022, 5.025]}, "share_of_Hf_and_Zr_with_eight_bonds_of_those_that_vacancies_allow": {"r²SCAN+rVV10": 0.91, "r²SCAN": 0.76, "PBEsol": 0.91, "LDA": 0.99}, "what_explains_them_in_r²SCAN+rVV10": {"angles_deg": [87.8, 88.6, 88.3], "volume_per_cation_site_A3": 33.54, "density_g_per_cm3": 6.148, "by_element": {"In": {"coordination": 6.2, "bond_A": 2.195, "bader_charge_e": 2.01, "mean_born_charge_e": 3.65, "shift_against_O_pm_per_MV_per_cm": 3.09}, "Zr": {"coordination": 6.6, "bond_A": 2.147, "bader_charge_e": 2.69, "mean_born_charge_e": 5.39, "shift_against_O_pm_per_MV_per_cm": 3.06}, "O": {"coordination": 3.3, "bond_A": 2.149, "bader_charge_e": -1.35, "mean_born_charge_e": -2.68}}, "mean_stress_in_the_plane_GPa": -2.1, "anions'_mean_tetragonal_shift_along_a_b_c_A": [0.26, 0.0, 0.01], "vacancies'_and_guest_anions'_sites": [{"what": "anion vacancy", "bonded_sites": ["In", "Zr", "Zr", "Zr"], "nearest_dopant_A": 2.0}], "effective_polar_frequency_per_cm": 222, "ions'_part_of_the_permittivity_33": {"linear": 49.6, "between fields of ±1 MV/cm": 73.2}}}, "monoclinic (P2₁/c)": {"not_found": "It relaxed to a structure nearer to the tetragonal phase. It ended 0.33 Å rms from the pure tetragonal phase, with 2 atoms over 0.7 Å from its sites, and 39% of the way to the monoclinic phase."}}, "changes": {"from": "ZrO2 with In on 6.25% of the cation sites and compensating vacancies on 1.56% of the O sites, as a (111) film at 0% biaxial strain", "the polar phase's static permittivity normal to the film": {"r²SCAN+rVV10": 0.6, "r²SCAN": 0.6, "PBEsol": 0.7, "LDA": 0.7, "methods_agree_on_the_sign": "yes"}, "the polar phase's e33, in C/m²": {"r²SCAN+rVV10": -0.49, "r²SCAN": -0.38, "PBEsol": -0.46, "LDA": -0.59, "methods_agree_on_the_sign": "yes"}, "the polar phase's d33 with its plane clamped, in pm/V": {"r²SCAN+rVV10": -1.72, "r²SCAN": -1.88, "PBEsol": -1.75, "LDA": -1.74, "methods_agree_on_the_sign": "yes"}, "the tetragonal phase's static permittivity normal to the film, with its fourfold axis at about 55° to the film's normal": {"r²SCAN+rVV10": 8.1, "r²SCAN": -12.9, "PBEsol": 3.1, "LDA": 10.2, "methods_agree_on_the_sign": "no"}}, "r²SCAN+rVV10_structure_of_the_polar_phase": {"cell_A": [[10.459, 0.133, 0.141], [0.131, 10.068, 0.141], [0.131, 0.133, 10.137]], "fractional_positions": {"In": "0.9907 0.9903 0.0115; 0.7652 0.4930 0.7459", "Zr": "0.9850 0.9927 0.5005; 0.0130 0.7615 0.7532; 0.0155 0.7581 0.2515; 0.9841 0.4935 0.0017; 0.9852 0.4974 0.4946; 0.0253 0.2781 0.7442; 0.0159 0.2571 0.2526; 0.7458 0.9827 0.7387; 0.7646 0.9879 0.2467; 0.7356 0.7599 0.9950; 0.7321 0.7552 0.4952; 0.7645 0.4888 0.2491; 0.7379 0.2596 0.0015; 0.7362 0.2600 0.5021; 0.4843 0.9935 0.0013; 0.4823 0.9916 0.4979; 0.5130 0.7545 0.7506; 0.5157 0.7568 0.2487; 0.4878 0.4895 0.0023; 0.4861 0.4905 0.4999; 0.5190 0.2585 0.7539; 0.5175 0.2565 0.2523; 0.2628 0.9894 0.7521; 0.2637 0.9881 0.2506; 0.2345 0.7573 0.9999; 0.2324 0.7586 0.5027; 0.2702 0.4931 0.7518; 0.2655 0.4894 0.2503; 0.2330 0.2591 0.0029; 0.2358 0.2576 0.4992", "O": "0.8665 0.8854 0.8691; 0.8783 0.8529 0.6225; 0.8675 0.8558 0.3748; 0.8792 0.8443 0.1252; 0.9336 0.5937 0.8239; 0.8150 0.5879 0.5551; 0.9346 0.5855 0.3106; 0.8128 0.5868 0.0654; 0.8814 0.3380 0.8765; 0.8866 0.3572 0.6202; 0.8672 0.3543 0.3745; 0.8832 0.3554 0.1258; 0.8261 0.0963 0.5855; 0.9312 0.0888 0.3227; 0.8195 0.0913 0.0715; 0.6087 0.8931 0.8709; 0.6270 0.8894 0.6187; 0.6147 0.8929 0.3700; 0.6337 0.8938 0.1205; 0.6869 0.6710 0.8137; 0.5624 0.6584 0.5661; 0.6847 0.6602 0.3157; 0.5667 0.6600 0.0652; 0.6181 0.3897 0.8766; 0.6319 0.3907 0.6238; 0.6176 0.3915 0.3743; 0.6334 0.3931 0.1266; 0.6940 0.1550 0.8236; 0.5720 0.1506 0.5774; 0.6834 0.1557 0.3258; 0.5678 0.1582 0.0715; 0.3655 0.8550 0.8746; 0.3797 0.8538 0.6243; 0.3663 0.8531 0.3750; 0.3847 0.8538 0.1237; 0.4358 0.5849 0.8182; 0.3160 0.5873 0.5682; 0.4346 0.5858 0.3144; 0.3168 0.5873 0.0684; 0.3693 0.3530 0.8764; 0.3847 0.3515 0.6262; 0.3687 0.3539 0.3761; 0.3837 0.3517 0.1259; 0.4278 0.0915 0.8200; 0.3170 0.0899 0.5725; 0.4313 0.0885 0.3192; 0.3162 0.0891 0.0712; 0.1142 0.8950 0.8755; 0.1308 0.8963 0.6263; 0.1161 0.8921 0.3761; 0.1390 0.8870 0.1303; 0.1867 0.6651 0.8150; 0.0627 0.6622 0.5707; 0.1827 0.6562 0.3244; 0.0662 0.6587 0.0680; 0.1237 0.4010 0.8733; 0.1356 0.3986 0.6242; 0.1176 0.3910 0.3744; 0.1341 0.3949 0.1256; 0.1643 0.1534 0.8274; 0.0677 0.1588 0.5771; 0.1829 0.1560 0.3271; 0.0702 0.1623 0.0779"}}, "notes_on_the_results": {"doubts": ["In r²SCAN the tetragonal cell has distorted with the cell's own period, and only 76% of the Hf and Zr that could have eight bonds keep them. That can halve its permittivity. The other methods are in a less distorted form.", "The tetragonal phase's ions don't respond linearly to fields of ±1 MV/cm in r²SCAN+rVV10, so its linear values may hold only for much smaller ones."]}, "run_times": ["one phase's search with PET-MAD, and its r²SCAN+rVV10 relaxations in our DFT code, 6 runs (95 atoms): 459 to 1,641 s each on 8 vCPUs (AMD EPYC).", "one phase's r²SCAN+rVV10 relaxations in our DFT code as a clamped film, with starts and steps from PET-MAD, 3 runs (95 atoms): 129 to 1,508 s each on 8 vCPUs (AMD EPYC, Intel Xeon).", "r²SCAN+rVV10 relaxations and responses to fields and strains, for 2 phases, in our DFT code (95 atoms): 126 s on one H100.", "the phases relaxed again in r²SCAN, in our DFT code, with steps from PET-MAD (95 atoms): 445 s on 8 vCPUs (Intel Xeon).", "r²SCAN relaxations and responses to fields and strains, for 2 phases, in our DFT code (95 atoms): 72 s on one H100.", "the phases relaxed again in PBEsol, in our DFT code, with steps from PET-MAD (95 atoms): 92 s on 8 vCPUs (Intel Xeon).", "PBEsol relaxations and responses to fields and strains, for 2 phases, in our DFT code (95 atoms): 65 s on one H100.", "the phases relaxed again in LDA, in our DFT code, with steps from PET-MAD (95 atoms): 77 s on 8 vCPUs (AMD EPYC).", "LDA relaxations and responses to fields and strains, for 2 phases, in our DFT code (95 atoms): 53 s on one H100.", "HSE06 single points in our DFT code, with a search for lower electronic states (95 atoms): 17 s on one H100."]}